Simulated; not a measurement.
{"formula": "Li4CaYb2As2P2", "space_group": "Immm", "property": "Bader charges", "method": {"name": "r²SCAN, with Bader's analysis of the density", "program": "our DFT code", "known_error": "In our tests on over 100 crystals, our DFT code's and VASP's mean charges of an element differed by 0.01 e in the median, and by about 0.3 e at most, in perchlorates, where our DFT code's match a calculation with all the electrons."}, "notes": ["A Bader charge is not an oxidation state: in a salt it's usually smaller, and in an alloy it also counts how the atoms share the space.", "Our own script averages the atoms' charges, and gives any maximum of the density on a bond between two like atoms of a non-metal or metalloid to those atoms.", "Electrons between the atoms, as in an electride, count as an atom's unless the density has a maximum there.", "The values leave out spin–orbit coupling.", "The remaining notes are on the crystal's structure and ground state.", "r²SCAN binds trivalent Yb too weakly, by about 0.6 eV for each Yb atom beyond its usual error, and divalent YbCl₂ by 0.4, in our tests against measurement.", "r²SCAN puts ytterbium's filled 4f states too high, which often closes a gap."], "caution": "The crystal's structure or ground state is in some doubt; see the notes after the results.", "values": {"mean_charges_e": {"Li": 0.85, "Ca": 1.4, "Yb": 1.43, "As": -2.21, "P": -1.61}, "mean_basin_volumes_Å3": {"Li": 3.4, "Ca": 14.3, "Yb": 16.9, "As": 38.4, "P": 30.5}}, "structure": {"cell": {"a": 4.185, "b": 6.849, "c": 13.921}, "sites": [["Li", "8l", 0, 0.3067, 0.3271], ["Ca", "2a", 0, 0, 0], ["Yb", "4j", 0.5, 0, 0.3765], ["As", "4i", 0, 0, 0.2164], ["P", "4h", 0, 0.1772, 0.5]], "relaxed_in": "r²SCAN", "starting_structure": "a calculated one from the Open Quantum Materials Database"}, "ground_state": {"method": "r²SCAN", "program": "our DFT code", "energy_above_hull_meV_per_atom": 46, "magnetic_order": "antiferromagnetic", "kind_of_order_is_decided_in_this_method": false}, "notes_on_the_results": {"notes": ["The remaining notes are on the crystal's structure and ground state.", "The magnetic order is undecided, since the lowest states are too close to rank with confidence. DFT often gives a metal weak moments that the real one lacks, so this one's may not be real.", "Spin–orbit coupling takes the ground state's density of states at the Fermi level from 0.54 to 1.24 per eV per atom. So large a change may come from a sharp peak, and is then unreliable.", "Spin–orbit coupling takes the ground state's largest spin moment from 0.21 to 0.13 μB.", "Its moment on Yb probably comes from its 4f states lying too high, since divalent Yb has none."]}, "run_times": {"this_property": ["Our DFT code, r²SCAN single point with Bader charges (22 atoms, 240 k-points, spin-polarised): 3.1 min on 16 vCPUs (Intel Xeon)."]}}